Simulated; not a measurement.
{"formula": "Ti3Rh2Sn3", "space_group": "P-62m", "property": "electric field gradients and quadrupole couplings", "method": {"name": "r²SCAN", "program": "dft", "known_error": "In our tests on 74 crystals, none a known magnet or with a U, 83 quadrupole couplings lay typically 10% from the measured ones, but small ones can be far off, and in four salts with nearly degenerate d orbitals Fe's Mössbauer splittings were mostly 1.6 to 3 times too large."}, "notes": ["The gradients are for atoms at rest. Vzz is the tensor's principal value of largest size. A coupling is the size of eQVzz/h, for the isotope's tabulated quadrupole moment Q (Stone, IAEA, INDC(NDS)-0833, 2021).", "Spin–orbit coupling is left out, which can move the gradients at and beside Sn. In our tests it moved some heavy elements' by next to nothing, and Bi's in Bi₂Se₃ by over half.", "The gradients are those of the magnetic state, whose order, uneven filling of the orbitals or slight distortion can give a site a gradient or an asymmetry that the structure's symmetry forbids. Where it makes a site's atoms differ, the largest is given. An NQR line leaves out the hyperfine field of that order, which would split it."], "caution": "Some of these results are doubtful; see the notes after them.", "structure": {"cell": {"a": 7.399, "c": 3.007}, "sites": [["Ti", "3f", 0.3852, 0, 0], ["Rh", "2d", "1/3", "2/3", 0.5], ["Sn", "3g", 0.7404, 0, 0.5]], "relaxed_in": "r²SCAN", "starting_structure": "a calculated one from the Alexandria database"}, "values": {"sites": {"Ti": {"Vzz_1e21_V_per_m2": 4.49, "asymmetry": 0.14, "Vzz_axis": "at right angles to c", "isotope": "49Ti", "quadrupole_coupling_size_MHz": 26.8, "highest_NQR_line_MHz": 5.73}, "Rh": {"Vzz_1e21_V_per_m2": 1.86, "asymmetry": 0.05}, "Sn": {"Vzz_1e21_V_per_m2": -13.6, "asymmetry": 0.3}}}, "ground_state": {"method": "r²SCAN", "program": "dft", "energy_above_hull_meV_per_atom": 81, "magnetic_order": "ferrimagnetic", "kind_of_order_is_decided_in_this_method": false}, "notes_on_the_results": {"notes": ["Among the atoms of Ti, Vzz lies along 3 different directions.", "At Rh and Sn, a coarser mesh of k-points may change the gradient by up to a quarter, or by 0.04 × 10²¹ V/m² where it is small.", "The remaining notes are on the crystal's structure and ground state.", "The magnetic order is undecided, since most of the net moment is that of Ti spins, alone or in chains or layers, on which the other spins' couplings largely cancel, and no order was obtained that differs only in that these alternate. DFT often gives a metal weak moments that the real one lacks, so this one's may not be real."]}, "run_times": {"this_property": ["r²SCAN single point with electric field gradients, 2 runs (8 atoms, spin-polarised): 74 s (1,701 k-points) and 2.3 min (3,267 k-points) on 16 vCPUs (AMD EPYC)."]}}